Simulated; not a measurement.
{"formula": "AlF3", "space_group": "R-3c", "property": "a dopant's or impurity's charge states, levels and formation energy", "of": {"defect": "Zr on Al's site"}, "series": ["Guests on Al's site in AlF3 (R-3c)", "Zr on Al's site in different crystals"], "results": {"r²SCAN": {"method": {"name": "r²SCAN supercell at one k-point, searched from several starting structures in PBEsol, corrected for its size, and set against HSE06's band edges, with the energies of the states that are stable or nearly so from a larger supercell of 152 atoms", "program": "VASP 6.6.1 for the supercells and the alignment of the band edges, and our DFT code for the host's permittivities, gap in HSE06 and competing phases, with our own scripts for the search, the relaxations and the size correction", "known_error": "As it's run here, against 33 measured levels of 4d and 5d metals on a site (21 in Si or Ge), this method was 0.18 eV off on average, or 14% of the gap (35% at worst), and mostly too high, where guessing mid-gap is 26% off. Any that it didn't find in the gap (5) count as at its edge. That passed our mark. As it's run here, 16 levels of single donors were 0.12 eV from measured ones on average, or 39% of their mean depth. It gave no value for 4 more, which may be the harder ones. The tests of the method as it's run here weren't blind: the calculation, and our rules for which values count, were refined after results on those cases had been seen, though nothing was fitted to them. With earlier builds and no larger supercell, a blind test missed our pass mark on 20 donors, whose depths were 0.15 eV from measured ones on average (75% of the mean depth). Formation energies were checked only for 8 interstitial 3d metals in Si, and were 0.43 eV (16%) from measured ones on average, and mostly too low.", "formation_energies": "They are VASP's, all lowered by 0.17 eV, which is our DFT code's difference from it on single points at a charge of +1, each with its own elements. That is because VASP's PAW files here are lighter."}, "values": {"host_band_gap_in_HSE06_eV": 10.52, "stable_charges": [1, 0, -1], "transition_levels": [{"charges": "+1/0", "above_valence_band_eV": 7.57, "below_conduction_band_eV": 2.95}, {"charges": "0/-1", "above_valence_band_eV": 9.35, "below_conduction_band_eV": 1.16}], "formation_energy_with_fermi_level_at_valence_band_top_eV": {"+1": -5.66, "0": 1.91, "-1": 11.26, "-2": 21.89}, "formation_energy_with_fermi_level_in_mid_gap_eV": -0.4, "growth_for_these_energies": {"favours_the_defect": "most", "chemical_potentials_from_elements_at_0_K_eV": {"Zr": -0.5, "Al": -0.67}, "in_equilibrium_with": ["solid ZrAl₂ from the Materials Project", "solid ZrF₄ from the Materials Project"]}, "unpaired_electrons": {"+1": 0, "0": 1, "-1": 0}, "capture_of_a_carrier": {"charge_before": 0, "captures": "hole", "zero_phonon_line_eV": 7.56, "relaxation_energy_eV": 1.46, "mean_phonon_energy_meV": 81, "huang_rhys_factor": 18.1, "classical_barrier_to_nonradiative_capture_eV": 6.4, "emission_peak_if_radiative_eV": 6.11, "emission_width_at_300_K_eV": 0.84}}, "bader_charges": {"method": "Bader's partition of r²SCAN's density in our DFT code, on VASP's structures and spins, in units of e. They are usually much smaller than formal charges.", "doubt": "For this defect, or for many in silicon, our DFT code warned of the partition, or left some electrons in basins without a nucleus. So all these charges may be far off.", "by_the_cell's_charge": {"+1": {"guest": 2.95, "atom_that_it_replaces": 2.66, "nearest_neighbours": [{"element": "F", "count": 6, "mean_charge": -0.79, "in_the_perfect_crystal": -0.89}]}, "0": {"guest": 2.37, "atom_that_it_replaces": 2.66, "nearest_neighbours": [{"element": "F", "count": 6, "mean_charge": -0.83, "in_the_perfect_crystal": -0.89}]}, "−1": {"guest": 2.06, "atom_that_it_replaces": 2.66, "nearest_neighbours": [{"element": "F", "count": 6, "mean_charge": -0.82, "in_the_perfect_crystal": -0.89}]}}}, "second_code": {"method": "Our DFT code repeated the stable states in r²SCAN as single points on VASP's structures and spins, with its own PAW files and its own energies of the elements. It then searched each for a lower electronic state, with the spin free and the atoms held. The structures, the band edges, any change in a larger supercell and any hydrogen-like estimate are taken from the first calculation, so those aren't checked.", "levels_above_valence_band": {"(+1/0)": {"VASP_eV": 7.57, "dft_eV": 7.59, "difference_as_percent_of_the_gap": 0.3}, "(0/−1)": {"VASP_eV": 9.35, "dft_eV": 9.36, "difference_as_percent_of_the_gap": 0.1}}, "formation_energy_from_the_elements_in_mid_gap": {"dft_eV": -0.22}, "search_by_charge": {"+1": "It found no state more than 0.05 eV lower.", "0": "It found no state more than 0.05 eV lower.", "−1": "It found no state more than 0.05 eV lower."}}, "g0w0": {"method": "Our DFT code ran G₀W₀ from r²SCAN, without spin–orbit coupling, on the host's own cell, with a k-mesh of 3×3×3, and on the defect's closed shells, with the supercell's 64 sites and one k-point. A closed shell's quasiparticle gives the level with the atoms held, and our own code corrects that for the cell's size, taking its charge as a point. VASP's energy of the relaxation that follows is added where an electron leaves, and subtracted where one arrives. A level that takes several electrons at once is the mean of its steps. These levels weren't converged in the cell's size or checked against measurements, and a d or f level can depend strongly on the functional from which G₀W₀ starts.", "host's_gap_eV": 13.68, "levels": {"(+1/0)": {"r²SCAN's_level_as_percent_of_HSE06's_gap": 72, "G₀W₀'s_level_above_its_valence_band_eV": 9.18, "as_percent_of_its_gap": 67, "steps": [{"from_charge": 1, "to_charge": 0, "G₀W₀'s_level_with_the_atoms_held_eV": 10.69, "r²SCAN's_relaxation_energy_eV": 1.37, "change_in_a_larger_supercell_eV": -0.14}]}, "(0/−1)": {"r²SCAN's_level_as_percent_of_HSE06's_gap": 89, "G₀W₀'s_level_above_its_valence_band_eV": 11.33, "as_percent_of_its_gap": 83, "steps": [{"from_charge": -1, "to_charge": 0, "G₀W₀'s_level_with_the_atoms_held_eV": 8.86, "r²SCAN's_relaxation_energy_eV": 2.66, "change_in_a_larger_supercell_eV": -0.2}]}}}}, "HSE06": {"method": {"name": "HSE06 supercell at one k-point, with the atoms relaxed from where r²SCAN left them after a search in PBEsol, and also from where the other hybrid did, and corrected for its size, with r²SCAN's changes of energy in a larger supercell of 152 atoms", "program": "Our DFT code, after the semilocal runs in VASP 6.6.1, with our own scripts for the search, the relaxations and the size correction", "known_error": "As it's run here, against 33 measured levels of 4d and 5d metals on a site (21 in Si or Ge), this method was 0.12 eV off on average, or 10% of the gap (32% at worst), and mostly too high, where guessing mid-gap is 26% off. Any that it didn't find in the gap (6) count as at its edge. That passed our mark. As it's run here, 19 levels of single donors were 0.10 eV from measured ones on average, or 32% of their mean depth. It gave no value for 1 more, which may be the harder ones. The tests of the method as it's run here weren't blind: the calculation, and our rules for which values count, were refined after results on those cases had been seen, though nothing was fitted to them. With an earlier build of VASP, no larger supercell and the atoms held, a blind test missed our pass mark on 20 donors, whose depths were 0.13 eV from measured ones on average (59% of the mean depth)."}, "values": {"host_band_gap_eV": 10.54, "stable_charges": [1, 0, -1, -2], "transition_levels": [{"charges": "+1/0", "above_valence_band_eV": 7.49, "below_conduction_band_eV": 3.05}, {"charges": "0/-1", "above_valence_band_eV": 9.43, "below_conduction_band_eV": 1.12}, {"charges": "-1/-2", "above_valence_band_eV": 10.52, "below_conduction_band_eV": 0.02}], "capture_of_a_carrier": {"charge_before": 0, "captures": "hole", "zero_phonon_line_eV": 7.49, "relaxation_energy_eV": 1.4, "mean_phonon_energy_meV": 82, "huang_rhys_factor": 17.1, "classical_barrier_to_nonradiative_capture_eV": 6.62, "emission_peak_if_radiative_eV": 6.09, "emission_width_at_300_K_eV": 0.83}}}, "DD-RSH-CAM": {"method": {"name": "DD-RSH-CAM supercell at one k-point, with the atoms relaxed from where r²SCAN left them after a search in PBEsol, and also from where the other hybrid did, and corrected for its size, with r²SCAN's changes of energy in a larger supercell of 152 atoms", "program": "Our DFT code, after the semilocal runs in VASP 6.6.1, with our own scripts for the search, the relaxations and the size correction", "known_error": "As it's run here, against 31 measured levels of 4d and 5d metals on a site (21 in Si or Ge), this method was 0.17 eV off on average, or 13% of the gap (32% at worst), and mostly too high, where guessing mid-gap is 25% off. Any that it didn't find in the gap (6) count as at its edge. That passed our mark. It gave no value for 2 more. As it's run here, 20 levels of single donors were 0.15 eV from measured ones on average, or 50% of their mean depth, and mostly too deep. The tests of the method as it's run here weren't blind: the calculation, and our rules for which values count, were refined after results on those cases had been seen, though nothing was fitted to them. With an earlier build of VASP, no larger supercell and the atoms held, a blind test missed our pass mark on 17 donors, whose depths were 0.19 eV from measured ones on average (79% of the mean depth)."}, "values": {"host_band_gap_eV": 15.53, "stable_charges": [1, 0, -1, -2, -3], "transition_levels": [{"charges": "+1/0", "above_valence_band_eV": 10.5, "below_conduction_band_eV": 5.02}, {"charges": "0/-1", "above_valence_band_eV": 13.17, "below_conduction_band_eV": 2.36}, {"charges": "-1/-2", "above_valence_band_eV": 14.0, "below_conduction_band_eV": 1.53}, {"charges": "-2/-3", "above_valence_band_eV": 15.18, "below_conduction_band_eV": 0.34}], "capture_of_a_carrier": {"charge_before": 0, "captures": "hole", "zero_phonon_line_eV": 10.5, "relaxation_energy_eV": 1.54, "mean_phonon_energy_meV": 85, "huang_rhys_factor": 18.0, "classical_barrier_to_nonradiative_capture_eV": 13.08, "emission_peak_if_radiative_eV": 8.97, "emission_width_at_300_K_eV": 0.88}}}}, "formation_energy_from_the_elements_in_mid_gap": {"about": "The guest comes from its element at 0 K, and any atom that it replaces returns to its own, so no compound limits their chemical potentials. The Fermi level is in the middle of HSE06's gap, and each method has its own lowest charge there. The elements have r²SCAN's structures and magnetic orders in each method, but for weak moments and moves worth under 0.05 eV, and any change that r²SCAN found in a larger supercell is added in each. Unless it's noted otherwise, the r²SCAN and rev-vdW-DF2 values are VASP's, shifted by our DFT code's difference from it on single points in r²SCAN. The HSE06 value comes from the same code and supercells as its levels, with no dispersion forces. The rev-vdW-DF2 value comes from single points in VASP on r²SCAN's structures and spins, at each charge within 0.5 eV of the lowest in r²SCAN. HSE06's and rev-vdW-DF2's formation energies haven't been checked against measurements. HSE06's value rests on elemental Zr, and a hybrid is poorly suited to a metal with partly filled d bands.", "r²SCAN": {"program": "VASP, shifted towards our DFT code", "charge": 1, "energy_eV": -0.22}, "HSE06": {"program": "our DFT code", "charge": 1, "energy_eV": -0.23, "by_charge_with_fermi_level_at_valence_band_top_eV": {"+1": -5.5, "0": 1.99, "−1": 11.42, "−2": 21.94}}, "rev-vdW-DF2": {"program": "VASP, shifted towards our DFT code", "charge": 1, "energy_eV": -0.3}, "agreement": {"on_the_sign": "they agree", "spread_eV": 0.08, "spread_as_percent_of_the_mean_size": 32}}, "explaining_quantities": {"about": "These are for the first supercell, and the charges that came out stable, except those whose energy is only an estimate. Each functional relaxes from the last one's structure, and stops once it's predicted to gain under 8 meV more (16 in r²SCAN, after its first step), so distances may be a few hundredths of an Å off its own minimum, or still the last one's. One k-point can split bonds that should be equal, by as much as 6% for a soft centre in a narrow gap, and so a splitting of that size doesn't show a real distortion. A guest's move off its site may be false too. Orbitals are Kohn–Sham ones at the supercell's one k-point, which misses the band edges, and count from that functional's own valence-band top with no correction for the cell's charge, so they aren't transition levels. The nearest atoms needn't all be bonded.", "host_band_edges_on_r²SCAN's_structure_with_the_mean_potentials_aligned": {"r²SCAN": {"valence_band_top_eV": 0.0, "conduction_band_bottom_eV": 9.08}, "HSE06": {"valence_band_top_eV": -1.18, "conduction_band_bottom_eV": 9.34}}, "host_static_permittivity_in_r²SCAN_principal_values": [4.7, 4.7, 5.0], "r²SCAN": {"moments_and_shares": "within VASP's atomic spheres", "nearest_atoms_of_the_replaced_atom_Å": {"F": [1.8, 1.8, 1.8, 1.8, 1.8, 1.8]}, "by_charge": {"+1": {"nearest_atoms_Å": {"F": [1.99, 2.0, 2.0, 2.0, 2.0, 2.01]}, "guest_off_its_site_Å": 0.01, "largest_move_of_a_host_atom_Å": 0.24, "the_cell's_moment_μB": 0, "highest_filled_orbital": {"eV": 0.08, "percent_on_the_guest": 0}, "lowest_empty_orbital": {"eV": 6.48, "percent_on_the_guest": 87}}, "0": {"nearest_atoms_Å": {"F": [2.05, 2.05, 2.07, 2.07, 2.09, 2.1]}, "guest_off_its_site_Å": 0.0, "largest_move_of_a_host_atom_Å": 0.35, "the_cell's_moment_μB": 1, "moment_on_the_guest_μB": 0.78, "highest_filled_orbital": {"eV": 7.4, "percent_on_the_guest": 89}, "lowest_empty_orbital": {"eV": 8.25, "percent_on_the_guest": 89}}, "-1": {"nearest_atoms_Å": {"F": [1.96, 2.06, 2.07, 2.09, 2.1, 2.39]}, "guest_off_its_site_Å": 0.56, "largest_move_of_a_host_atom_Å": 1.57, "the_cell's_moment_μB": 0, "highest_filled_orbital": {"eV": 6.61, "percent_on_the_guest": 54}, "lowest_empty_orbital": {"eV": 8.49, "percent_on_the_guest": 87}}}}, "HSE06": {"moments_and_shares": "Hirshfeld's and Voronoi's, in our DFT code", "nearest_atoms_of_the_replaced_atom_Å": {"F": [1.8, 1.8, 1.8, 1.8, 1.8, 1.8]}, "by_charge": {"+1": {"nearest_atoms_Å": {"F": [1.97, 1.98, 1.98, 1.98, 1.98, 1.99]}, "guest_off_its_site_Å": 0.01, "largest_move_of_a_host_atom_Å": 0.22, "the_cell's_moment_μB": 0, "highest_filled_orbital": {"eV": 0.07, "percent_on_the_guest": 0}, "lowest_empty_orbital": {"eV": 8.39, "percent_on_the_guest": 67}}, "0": {"nearest_atoms_Å": {"F": [2.04, 2.04, 2.06, 2.06, 2.07, 2.08]}, "guest_off_its_site_Å": 0.0, "largest_move_of_a_host_atom_Å": 0.33, "the_cell's_moment_μB": 1, "moment_on_the_guest_μB": 0.79, "highest_filled_orbital": {"eV": 7.91, "percent_on_the_guest": 69}, "lowest_empty_orbital": {"eV": 10.17, "percent_on_the_guest": 67}}, "-1": {"nearest_atoms_Å": {"F": [1.94, 2.06, 2.07, 2.08, 2.09, 2.4]}, "guest_off_its_site_Å": 0.59, "largest_move_of_a_host_atom_Å": 1.58, "the_cell's_moment_μB": 0, "highest_filled_orbital": {"eV": 7.01, "percent_on_the_guest": 36}, "lowest_empty_orbital": {"eV": 10.06, "percent_on_the_guest": 64}}, "-2": {"nearest_atoms_Å": {"F": [1.98, 2.14, 2.15, 2.15, 2.15, 2.45]}, "guest_off_its_site_Å": 0.61, "largest_move_of_a_host_atom_Å": 1.66, "the_cell's_moment_μB": 1, "moment_on_the_guest_μB": 0.77, "highest_filled_orbital": {"eV": 9.04, "percent_on_the_guest": 66}, "lowest_empty_orbital": {"eV": 11.26, "percent_on_the_guest": 36}}}}, "DD-RSH-CAM": {"moments_and_shares": "Hirshfeld's and Voronoi's, in our DFT code", "nearest_atoms_of_the_replaced_atom_Å": {"F": [1.77, 1.77, 1.77, 1.77, 1.77, 1.77]}, "by_charge": {"+1": {"nearest_atoms_Å": {"F": [1.96, 1.96, 1.97, 1.97, 1.97, 1.97]}, "guest_off_its_site_Å": 0.01, "largest_move_of_a_host_atom_Å": 0.26, "the_cell's_moment_μB": 0, "highest_filled_orbital": {"eV": 0.04, "percent_on_the_guest": 0}, "lowest_empty_orbital": {"eV": 13.25, "percent_on_the_guest": 67}}, "0": {"nearest_atoms_Å": {"F": [2.02, 2.03, 2.04, 2.04, 2.06, 2.06]}, "guest_off_its_site_Å": 0.0, "largest_move_of_a_host_atom_Å": 0.38, "the_cell's_moment_μB": 1, "moment_on_the_guest_μB": 0.8, "highest_filled_orbital": {"eV": 8.96, "percent_on_the_guest": 71}, "lowest_empty_orbital": {"eV": 15.3, "percent_on_the_guest": 65}}, "-1": {"nearest_atoms_Å": {"F": [1.93, 2.02, 2.04, 2.07, 2.07, 2.38]}, "guest_off_its_site_Å": 0.59, "largest_move_of_a_host_atom_Å": 1.73, "the_cell's_moment_μB": 0, "highest_filled_orbital": {"eV": 8.88, "percent_on_the_guest": 37}, "lowest_empty_orbital": {"eV": 15.21, "percent_on_the_guest": 60}}, "-2": {"nearest_atoms_Å": {"F": [2.01, 2.11, 2.12, 2.12, 2.14, 2.43]}, "guest_off_its_site_Å": 0.61, "largest_move_of_a_host_atom_Å": 1.83, "the_cell's_moment_μB": 1, "moment_on_the_guest_μB": 0.78, "highest_filled_orbital": {"eV": 10.65, "percent_on_the_guest": 67}, "lowest_empty_orbital": {"eV": 16.34, "percent_on_the_guest": 23}}, "-3": {"nearest_atoms_Å": {"F": [2.0, 2.1, 2.1, 2.14, 2.23, 2.4]}, "guest_off_its_site_Å": 0.68, "largest_move_of_a_host_atom_Å": 1.95, "the_cell's_moment_μB": 0, "highest_filled_orbital": {"eV": 9.73, "percent_on_the_guest": 32}, "lowest_empty_orbital": {"eV": 15.71, "percent_on_the_guest": 54}}}}}, "structure": {"host": {"relaxed_in": "r²SCAN", "relaxed_by": "our DFT code", "cell": {"a": 4.884, "c": 12.484}, "sites": [["Al", "6b", 0, 0, 0], ["F", "18e", 0.4135, 0, 0.25]], "starting_structure": "a measured one from the Crystallography Open Database"}, "defect_in_r²SCAN": {"supercell_vectors_Å": [[-4.884, -8.459, 0.0], [-9.768, 0.0, 0.0], [-4.884, -2.82, -8.323]], "the_16_nearest_atoms_from_the_guest_by_charge_Å": {"+1": [["F", -1.01, 1.28, -1.14], ["F", 1.62, 0.23, -1.14], ["F", -0.61, -1.53, -1.14], ["F", 0.61, 1.51, 1.16], ["F", -1.62, -0.24, 1.15], ["F", 1.02, -1.29, 1.15], ["F", 2.01, 2.75, -0.99], ["F", -1.38, 3.12, 1.0], ["F", -3.4, 0.35, -0.99], ["F", 1.39, -3.13, -0.99], ["F", -2.01, -2.77, 1.0], ["F", 3.4, -0.37, 1.0], ["Al", -2.52, 1.45, -2.14], ["Al", 2.53, 1.46, -2.14], ["Al", 0.0, 2.91, 2.16], ["Al", 0.01, -2.92, -2.14]], "0": [["F", 0.62, 1.54, 1.21], ["F", -0.62, -1.54, -1.21], ["F", 1.69, 0.17, -1.19], ["F", -1.69, -0.17, 1.19], ["F", 1.02, -1.39, 1.19], ["F", -1.02, 1.39, -1.19], ["F", -2.01, -2.76, 0.98], ["F", 2.01, 2.76, -0.99], ["F", -1.39, 3.12, 1.0], ["F", 1.39, -3.12, -1.0], ["F", -3.41, 0.36, -1.01], ["F", 3.41, -0.36, 1.0], ["Al", -2.5, -1.43, 2.13], ["Al", 2.5, 1.43, -2.13], ["Al", 2.5, -1.46, 2.13], ["Al", -2.5, 1.46, -2.13]], "-1": [["F", 1.7, 0.77, 0.61], ["F", 0.73, -1.65, 0.98], ["F", 1.25, -0.15, -1.64], ["F", -1.25, 0.87, -1.43], ["F", -1.8, -0.67, 0.86], ["F", -0.77, -1.82, -1.33], ["Al", -0.32, 2.3, 1.68], ["F", 1.77, 2.43, -1.4], ["F", -1.31, 1.29, 2.9], ["F", 1.81, -0.46, 2.9], ["Al", 2.25, -1.87, 1.86], ["Al", 2.24, 1.03, -2.45], ["F", -1.88, 2.84, 0.83], ["F", 3.3, -0.91, 0.77], ["F", 0.72, 3.52, 0.71], ["F", 1.14, 2.07, 2.86]]}}}, "notes": {"on all the methods": ["Charges from +1 to −3 were calculated, in a supercell of 64 atoms whose images lie 9.8 Å apart. There, at one mean-value k-point, away from Γ, VASP relaxed 61 defect structures with PBEsol, and then, with r²SCAN, the best at each charge that the defect held. A relaxation stops, often at its first step in the second functional, once it is predicted to gain under 4 meV more in the first or 8 meV in the second (16 after its first step), and that gain is counted. One that runs out of steps may have up to 50 meV left. The size correction (after Kumagai and Oba) uses a static permittivity of 4.7 to 5.0 by axis. Of the structures in PBEsol, 32 began from random distortions, at charges of +1, 0, −1 and −2, and four of these came to no usable end. Where PBEsol left other forms near the best there, the lowest few were relaxed in r²SCAN too. Last, five in PBEsol began from the best structure of a nearby charge. That stage found no clearly lower state that is counted.", "Only the nearest neighbours are listed, so longer bonds may be left out.", "Every value leaves out spin–orbit coupling, which in r²SCAN hardly changes the host's gap.", "The host was relaxed with its symmetry kept. On a coarser k-mesh that both codes took, VASP's gap with the supercell's PAW files differs from our DFT code's in HSE06 by −0.041 eV (−0.4%), and in DD-RSH-CAM by −0.172 eV (−1.1%). The conduction-band bottom is set by our DFT code's gap, so depths below it from VASP's cells would change by as much against VASP's own.", "DD-RSH-CAM's share of exact exchange comes from the electronic permittivity in r²SCAN, and wasn't made self-consistent. Fitted to the screening in the random-phase approximation on r²SCAN's bands, its inverse range is 1.55 Å⁻¹.", "The search can still miss a lower structure. In 91 settled defects of a random sample, twelve further random starting structures at each charge that they held lowered the least energy at some Fermi level by over 0.1 eV in 11, in r²SCAN's first supercell. The median of those falls was 0.4 eV (17% of the gap), and the largest 1.9 eV. Counting unstable charges too, 27 of 424 states fell by over 0.1 eV. This record's values include no such further random structures.", "To scale any error here, 0.1 eV is 0.95% of this crystal's gap in HSE06. The tests and other runs of ours that the methods' notes cite mostly used earlier builds of the programs."], "on r²SCAN": ["Aligned by the mean electrostatic potential, HSE06's valence-band top lies 1.18 eV below r²SCAN's, and its conduction-band bottom 0.26 eV above r²SCAN's, whose gap is 9.08 eV with the supercell's settings. Unless it is said below, a deep level stays put while those edges move, so its depth changes by that edge's shift.", "With r²SCAN, VASP also relaxed the states that are stable or nearly so in a larger supercell, of 152 atoms whose images lie 12.5 Å apart, and corrected them likewise. That changed their energies by +0.08 eV at +1, −0.06 eV at 0, −0.26 eV at −1 and −0.40 eV at −2. The results include those changes, while the structures and the relaxation that follows a capture are the first cell's. Any other charge takes the change of the nearest one that was repeated. Counting from the valence-band top, the first cell alone gave (+1/0) at 7.71 eV; (0/−1) at 9.55 eV. A still larger cell might move (+1/0) and (0/−1) by up to as much again, either way.", "At a charge of +1, it has 6 F at 2.00 Å, where Al had 6 F at 1.80 Å. At a charge of 0, with one unpaired electron and 94% of the atoms' spin on one Zr, it has 6 F at 2.05 to 2.10 Å, where Al had 6 F at 1.80 Å. At a charge of −1, it has 6 F at 1.96 to 2.39 Å, where Al had 6 F at 1.80 Å, and lies 0.6 Å off the site, and one F atom has moved 1.6 Å off its site.", "At a charge of 0 the defect can capture a hole from the valence-band top, which frees 7.56 eV. The atoms then move, by 1.3 amu^½ Å in mass-weighted distance, and give 1.46 eV to phonons, so the emission peaks at 6.11 eV. Of that relaxation, 0.68 eV is the correction for the cell's size, mostly for the ions' polarisation beyond it. The motion and its forces are only those within the cell. By the forces that set off that motion, the phonons' mean energy is 81 meV, and so the Huang–Rhys factor is 18. That makes the band 0.81 eV wide at half its height in the cold, and 0.84 eV at 300 K. The two states' parabolas cross 6.4 eV up, which is the classical barrier to capture without light. Any error in HSE06's gap passes into these energies. Stiff modes rule the phonons' mean energy, so the Huang–Rhys factor is a lower bound. This isn't the light of a transition within Zr's own d or f shells, which wasn't calculated. The hole is taken from its band's edge, though by this method it first traps itself in this crystal, by 1.62 eV, which would lower the zero-phonon line by as much. In our tests of an earlier version of this method in GaN, emission peaks were 0.15 to 0.9 eV too low, or 4 to 26% of its gap.", "Where Zr has a partly filled d or f shell, its levels are less sure, since r²SCAN misplaces such a shell.", "With the Fermi level at the valence-band top, the formation energy is 33.33 eV at a charge of −3. By these runs that charge is never stable, and in a larger cell the defect may not keep it.", "F₂ is taken as no richer than at 1000 K and 1 bar, and all else is at 0 K. With the Fermi level less than 5.66 eV above the valence-band top its energy is below zero, so it would form until it had pushed the Fermi level back.", "HSE06 often makes so wide a gap too narrow, by a few tenths of an eV or, in the widest, by over 2 eV, so levels may lie further from one edge or both than is given, and one just inside the true gap may be missed. The edges' error also passes into the formation energies of charged states, and of those with a shallow or localised carrier.", "The chemical potentials rest on energies at 0 K in r²SCAN, by our DFT code, of the elements, the host and any competing phases, each relaxed within its symmetry and searched for lower magnetic states in small cells. Those phases were picked from lists of known and predicted crystals by earlier calculations and learned potentials' estimates, so one may have been missed. Unmeasured cells that seem to be only the host with a little of the guest weren't counted."], "on HSE06": ["Our DFT code then relaxed the perfect cell and seven of the defect's structures in HSE06, on the same lattice. The perfect cell's atoms moved by up to 0.01 Å, which gained 0.02 eV, and the defect's structures were given the same moves beforehand. The valence-band top and the gap of 10.54 eV are HSE06's by our DFT code for the crystal's own cell, whose atoms were relaxed likewise, but on a k-mesh and with its symmetry kept. That widened the gap by 0.03 eV.", "At each structure's end our DFT code searched for a lower electronic state, with the net spin free. The atoms were held in that search, so it can miss a state that is lower only once they have moved. For the states that count it found none more than 0.03 eV lower.", "At a charge of −3 the defect was also relaxed from the structure and spin that it has in DD-RSH-CAM, which gave no clearly lower state that it holds tightly. At a charge of −2 the defect was also relaxed from the structure and spin that it has in DD-RSH-CAM, which gave no clearly lower state that it holds tightly.", "With r²SCAN, VASP also relaxed the states that are stable or nearly so in a larger supercell, of 152 atoms whose images lie 12.5 Å apart, and corrected them likewise. That changed their energies by +0.08 eV at +1, −0.06 eV at 0, −0.26 eV at −1 and −0.40 eV at −2. HSE06 wasn't run in that cell, and its energies at those charges are given the same changes. A still larger cell might move a level by up to as much again, either way. Any other charge takes the change of the nearest one that was repeated.", "As the Fermi level rises through the gap, the defect's charge goes from +1 to 0, then −1, then −2. (+1/0) lies 7.49 eV above the valence-band top and 3.05 eV below the conduction-band bottom. (0/−1) lies 9.43 eV above the valence-band top and 1.12 eV below the conduction-band bottom. (−1/−2) lies 10.52 eV above the valence-band top and 0.02 eV below the conduction-band bottom.", "Counting from the valence-band top, the study from r²SCAN's energies, in HSE06's gap of 10.52 eV on r²SCAN's structure, has (+1/0) at 7.56 eV; (0/−1) at 9.35 eV.", "At a charge of +1, it has 6 F at 1.98 Å, where Al had 6 F at 1.80 Å. At a charge of 0, with one unpaired electron and 79% of the atoms' spin on one Zr, it has 6 F at 2.04 to 2.08 Å, where Al had 6 F at 1.80 Å. At a charge of −1, it has 5 F at 1.94 to 2.09 Å, where Al had 6 F at 1.80 Å (of which 1 F is now 2.40 Å away), and lies 0.6 Å off the site, and one F atom has moved 1.6 Å off its site. At a charge of −2, with one unpaired electron and 76% of the atoms' spin on one Zr, it has 5 F at 1.98 to 2.15 Å, where Al had 6 F at 1.80 Å (of which 1 F is now 2.45 Å away), and lies 0.6 Å off the site, and one F atom has moved 1.7 Å off its site.", "The defect's own relaxation in HSE06 gained 0.03 eV at +1, 0.01 eV at 0, 0.02 eV at −1, 0.01 eV at −2 and 0.02 eV at −3.", "At a charge of 0 the defect can capture a hole from the valence-band top, which frees 7.49 eV. The atoms then move, by 1.3 amu^½ Å in mass-weighted distance, and give 1.40 eV to phonons, so the emission peaks at 6.09 eV. Of that relaxation, 0.68 eV is the correction for the cell's size, mostly for the ions' polarisation beyond it. The motion and its forces are only those within the cell. By the forces that set off that motion, the phonons' mean energy is 82 meV, and so the Huang–Rhys factor is 17. That makes the band 0.80 eV wide at half its height in the cold, and 0.83 eV at 300 K. The two states' parabolas cross 6.6 eV up, which is the classical barrier to capture without light. Any error in HSE06's gap passes into these energies. Stiff modes rule the phonons' mean energy, so the Huang–Rhys factor is a lower bound. This isn't the light of a transition within Zr's own d or f shells, which wasn't calculated. This hybrid's light, as it's calculated here, wasn't checked against measurement.", "Where Zr has a partly filled d or f shell, its levels are less sure, since its starting structures and spins come from semilocal functionals, and a hybrid too can misplace such a shell. That near the conduction-band bottom, and at so high a charge, (−1/−2) may not lie in the gap at all, given the error of the correction for the cell's size.", "HSE06 often makes so wide a gap too narrow, by a few tenths of an eV or, in the widest, by over 2 eV, so levels may lie further from one edge or both than is given, and one just inside the true gap may be missed."], "on DD-RSH-CAM": ["Our DFT code then relaxed the perfect cell and six of the defect's structures in DD-RSH-CAM, on the same lattice. The perfect cell's atoms moved by up to 0.14 Å, which gained 0.98 eV, and the defect's structures were given the same moves beforehand. The valence-band top and the gap of 15.53 eV are DD-RSH-CAM's by our DFT code for the crystal's own cell, whose atoms were relaxed likewise, but on a k-mesh and with its symmetry kept. That widened the gap by 0.12 eV. DD-RSH-CAM's share of exact exchange falls from 100% at short range to 51% at long range, which is the inverse of the crystal's electronic permittivity, and is half way between at 0.3 Å.", "At each structure's end our DFT code searched for a lower electronic state, with the net spin free. The atoms were held in that search, so it can miss a state that is lower only once they have moved. For the states that count it found none more than 0.03 eV lower.", "At a charge of −2 the defect was also relaxed from the structure and spin that it has in HSE06, which gave no clearly lower state that it holds tightly.", "With r²SCAN, VASP also relaxed the states that are stable or nearly so in a larger supercell, of 152 atoms whose images lie 12.5 Å apart, and corrected them likewise. That changed their energies by +0.08 eV at +1, −0.06 eV at 0, −0.26 eV at −1 and −0.40 eV at −2. DD-RSH-CAM wasn't run in that cell, and its energies at those charges are given the same changes. A still larger cell might move a level by up to as much again, either way. Any other charge takes the change of the nearest one that was repeated.", "As the Fermi level rises through the gap, the defect's charge goes from +1 to 0, then −1, then −2, then −3. (+1/0) lies 10.50 eV above the valence-band top and 5.02 eV below the conduction-band bottom. (0/−1) lies 13.17 eV above the valence-band top and 2.36 eV below the conduction-band bottom. (−1/−2) lies 14.00 eV above the valence-band top and 1.53 eV below the conduction-band bottom. (−2/−3) lies 15.18 eV above the valence-band top and 0.34 eV below the conduction-band bottom.", "Counting from the valence-band top, the study from r²SCAN's energies, in HSE06's gap of 10.5 eV, has (+1/0) at 7.56 eV; (0/−1) at 9.35 eV. That puts (+1/0) 2.95 eV and (0/−1) 1.16 eV below HSE06's conduction-band bottom.", "At a charge of +1, it has 6 F at 1.97 Å, where Al had 6 F at 1.77 Å. At a charge of 0, with one unpaired electron and 80% of the atoms' spin on one Zr, it has 6 F at 2.02 to 2.06 Å, where Al had 6 F at 1.77 Å. At a charge of −1, it has 5 F at 1.93 to 2.07 Å, where Al had 6 F at 1.77 Å (of which 1 F is now 2.38 Å away), and lies 0.6 Å off the site, and one F atom has moved 1.7 Å off its site. At a charge of −2, with one unpaired electron and 77% of the atoms' spin on one Zr, it has 6 F at 2.01 to 2.43 Å, where Al had 6 F at 1.77 Å, and lies 0.6 Å off the site, and one F atom has moved 1.8 Å off its site. At a charge of −3, it has 6 F at 2.00 to 2.40 Å, where Al had 6 F at 1.77 Å, and lies 0.7 Å off the site, and 2 F atoms have moved 1.7 to 2.0 Å off their sites.", "The defect's own relaxation in DD-RSH-CAM gained 0.06 eV at +1, 0.09 eV at 0, 0.26 eV at −1, 0.27 eV at −2 and 0.39 eV at −3.", "At a charge of 0 the defect can capture a hole from the valence-band top, which frees 10.50 eV. The atoms then move, by 1.5 amu^½ Å in mass-weighted distance, and give 1.54 eV to phonons, so the emission peaks at 8.97 eV. Of that relaxation, 0.68 eV is the correction for the cell's size, mostly for the ions' polarisation beyond it. The motion and its forces are only those within the cell. By the forces that set off that motion, the phonons' mean energy is 85 meV, and so the Huang–Rhys factor is 18. That makes the band 0.85 eV wide at half its height in the cold, and 0.88 eV at 300 K. The two states' parabolas cross 13.1 eV up, which is the classical barrier to capture without light. Any error in DD-RSH-CAM's gap passes into these energies. Stiff modes rule the phonons' mean energy, so the Huang–Rhys factor is a lower bound. This isn't the light of a transition within Zr's own d or f shells, which wasn't calculated. This hybrid's light, as it's calculated here, wasn't checked against measurement.", "Where Zr has a partly filled d or f shell, its levels are less sure, since its starting structures and spins come from semilocal functionals, and a hybrid too can misplace such a shell.", "In our tests on seven alkali halides, DD-RSH-CAM's gap was within 0.45 eV of the measured one in five, and 0.8 and 1.3 eV too wide in the two fluorides. So this gap may be too wide, and levels may lie nearer one edge or both than is given."]}, "run_times": ["HSE06 single point, with a search for lower states, in our DFT code, 2 runs (64 atoms): 109 to 147 s each on 8 vCPUs (AMD EPYC, Intel Xeon).", "HSE06 relaxation, with a search for lower states, in our DFT code, 8 runs (64 atoms): 71 to 909 s each on 8 vCPUs (AMD EPYC, Intel Xeon).", "HSE06 band edges of the host in our DFT code (8 atoms): 6 s on 16 vCPUs (AMD EPYC).", "HSE06 relaxation of the host's own cell in our DFT code (8 atoms): 19 s on 8 vCPUs (AMD EPYC).", "HSE06 band edges of the host in our DFT code (8 atoms): 10 s on 8 vCPUs (AMD EPYC).", "DD-RSH-CAM single point, with a search for lower states, in our DFT code, 2 runs (64 atoms): 98 to 190 s each on 8 vCPUs (AMD EPYC).", "DD-RSH-CAM relaxation, with a search for lower states, in our DFT code, 7 runs (64 atoms): 182 to 2,578 s each on 8 vCPUs (AMD EPYC, Intel Xeon).", "DD-RSH-CAM band edges of the host in our DFT code (8 atoms): 11 s on 16 vCPUs (AMD EPYC).", "DD-RSH-CAM relaxation of the host's own cell in our DFT code (8 atoms): 32 s on 8 vCPUs (AMD EPYC).", "DD-RSH-CAM band edges of the host in our DFT code (8 atoms): 18 s on 8 vCPUs (AMD EPYC).", "HSE06 single point of a reference in our DFT code, 2 runs (1 to 2 atoms): 11 to 41 s each on 8 vCPUs (AMD EPYC).", "r²SCAN single point, with a search for lower states, in our DFT code, 4 runs (64 atoms): 21 to 97 s each on 8 vCPUs (AMD EPYC, Intel Xeon).", "r²SCAN single point of a reference in our DFT code, 2 runs (1 to 2 atoms): 3 to 8 s each on 8 vCPUs (AMD EPYC).", "G₀W₀ of the host in our DFT code (8 atoms): 5 s on 16 vCPUs (AMD EPYC).", "G₀W₀ of a doped supercell in our DFT code, 2 runs (64 atoms): 117 to 119 s each on 16 vCPUs (Intel Xeon)."]}